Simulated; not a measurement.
{"formula": "Zr3NbC4", "space_group": "R-3m", "property": "relaxed structure and formation energy", "method": {"name": "r²SCAN", "program": "dft", "known_error": "On alloys and other crystals with few anions or none in our tests, it missed measured formation enthalpies by 0.05 eV per atom and volumes by 1.5% on average. Its competing phases and elements may have used any of our builds. Put on one zero, their energies agreed within 0.13 meV per atom in nine of ten, but about one magnetic run in fifty ended in another state."}, "notes": ["A learned potential took the relaxation's first steps, and DFT finished it. No distortion of lower symmetry was looked for, except any that an order of spins or orbitals brings, so the crystal may be unstable against one.", "The hull is built from a list of measured and predicted phases of these elements, in the same method. Most of those were relaxed by a learned potential and then loosely by DFT, which in a few left the potential's cell as it was.", "In our tests the cohesive energies of 22 transition metals missed by 0.4 eV per atom on average, and a compound carries its elements' errors in proportion.", "The states at the Fermi level are averaged over about 0.1 eV.", "A label such as Zr1 counts that element's sites, in the structure's order.", "The formation energy is relative to ω-Zr (lower in r²SCAN than its usual form), bcc Nb and graphite.", "Our list of phases has no other structure of this formula, so none was compared.", "The relaxed crystal is itself among the listed phases, one from the Materials Project."], "values": {"formation_energy_eV_per_atom": -0.922, "energy_above_hull_meV_per_atom": 7, "cohesive_energy_eV_per_atom": 7.67, "band_gap_eV": 0.0, "states_at_fermi_level_per_eV_per_atom": 0.25, "unenhanced_sommerfeld_coefficient_mJ_per_K2_per_mol_of_atoms": 0.59, "density_g_per_cm3": 6.85, "volume_Å3_per_atom": 12.57, "magnetic_order": "none", "dimensions_of_bonding": 3, "is_polar": false, "nearest_neighbours_Å": {"Nb–C": 2.28, "Zr–C": 2.33}, "neighbours": {"Zr1": "6 C at 2.34 Å and 12 Zr (6 at 3.29 and 6 at 3.32 Å) [ZrC₆ octahedron]", "Zr2": "6 C (3 at 2.33 and 3 at 2.35 Å), 3 Nb at 3.26 Å and 9 Zr (6 at 3.29 and 3 at 3.32 Å) [ZrC₆ octahedron]", "Nb": "6 C at 2.28 Å, 6 Zr at 3.26 Å and 6 Nb at 3.29 Å [NbC₆ octahedron]", "C1": "3 Nb at 2.28 Å and 3 Zr at 2.35 Å", "C2": "6 Zr (3 at 2.33 and 3 at 2.34 Å)"}, "lowest_mixture_of_other_formulas": [{"formula": "Zr5NbC6", "space_group": "C2/m", "share_of_atoms": 0.75, "formation_energy_eV_per_atom": -0.957, "structure_is_from": "Alexandria"}, {"formula": "ZrNbC2", "space_group": "R-3m", "share_of_atoms": 0.25, "formation_energy_eV_per_atom": -0.845, "structure_is_from": "the Materials Project"}], "energy_above_that_mixture_meV_per_atom": 7}, "structure": {"cell": {"a": 3.286, "c": 32.248}, "sites": [["Zr", "3a", 0, 0, 0], ["Zr", "6c", 0, 0, 0.2487], ["Nb", "3b", 0, 0, 0.5], ["C", "6c", 0, 0, 0.1277], ["C", "6c", 0, 0, 0.3759]], "relaxed_in": "r²SCAN", "before_relaxation": {"source": "a calculated one from the Materials Project", "space_group": "R-3m", "cell": {"a": 3.291, "c": 32.288}, "sites": [["Zr", "3a", 0, 0, 0], ["Zr", "6c", 0, 0, 0.2488], ["Nb", "3b", 0, 0, 0.5], ["C", "6c", 0, 0, 0.1274], ["C", "6c", 0, 0, 0.3759]]}}, "notes_on_the_results": {"notes": ["Through its 6 C, Zr1 shares edges with 12 Zr, and corners with 6 Zr (Zr–C–Zr 180°). Through its 6 C, Zr2 shares edges with 9 Zr and 3 Nb, and corners with 3 Zr (Zr–C–Zr 180°) and 3 Nb. Through its 6 C, Nb shares edges with 6 Zr and 6 Nb, and corners with 6 Zr.", "No lower state came from starting with parallel or opposed spins."]}, "run_times": {"relaxation_and_ground_state": ["The learned potential PET-MAD, first guess at the structure, which DFT may not use (8 atoms): 12 s on 4 vCPUs (Intel Xeon).", "r²SCAN single point, 10 runs: from 5 s (8 atoms, 432 k-points, light settings) to 60 s (16 atoms, 196 k-points, spin-polarised, light settings) on 4 vCPUs, summing to 3.0 min.", "r²SCAN relaxation (8 atoms, 432 k-points, 5 steps): 7 s on 4 vCPUs (AMD EPYC 9R45).", "r²SCAN single point with band energies (8 atoms, 432 k-points, bands at 208 k-points): 22 s on 4 vCPUs (Intel Xeon Platinum 8375C).", "Together these used 15 vCPU-minutes."]}}